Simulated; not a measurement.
{"formula": "Cs3Bi2", "space_group": "C2/c", "property": "band gap", "method": {"name": "HSE06, without phonons or spin–orbit coupling", "program": "dft", "known_error": "We have no test on such magnets, and in our tests on 44 magnetic insulators of 3d metals HSE06 missed the measured gap by 0.7 eV on average."}, "notes": ["Spin–orbit coupling, which is left out, may narrow or close this gap.", "In our tests on 266 insulators with bismuth, it took 0.45 eV off the gap in the median, and up to 1.7.", "HSE06 with spin–orbit coupling isn't set up here for magnets.", "Coordinates of k are in the reciprocal axes of the conventional cell.", "The remaining notes are on the crystal's structure and ground state.", "r²SCAN+rVV10 can give a metal moments that are too large, or that the real one lacks, and can choose the wrong order."], "caution": "The crystal's structure or ground state is in some doubt; see the notes after the results.", "values": {"band_gap_eV": 0.13, "gap_type": "direct", "valence_top_at": "zone-boundary point k = (0, 1, 0)", "conduction_bottom_at": "zone-boundary point k = (0, 1, 0)", "least_direct_gap_eV": 0.13, "band_gap_with_spin_orbit_eV": null, "sizes_of_the_largest_moments_within_atomic_spheres_μB": {"Bi": 0.15}}, "structure": {"cell": {"a": 10.02, "b": 10.197, "c": 10.182, "beta": 103.39}, "sites": [["Cs", "4e", 0, 0.1606, 0.25], ["Cs", "8f", 0.2155, 0.4503, 0.9889], ["Bi", "8f", 0.0963, 0.221, 0.6605]], "relaxed_in": "r²SCAN+rVV10", "starting_structure": "a measured one from the Crystallography Open Database"}, "ground_state": {"method": "r²SCAN+rVV10", "program": "dft", "energy_above_hull_meV_per_atom": 22, "band_gap_eV": 0.0, "band_gap_with_spin_orbit_eV": 0.0, "magnetic_order": "ferromagnetic", "kind_of_order_is_decided_in_this_method": false}, "notes_on_the_results": {"notes": ["Both edges belong to the minority spin.", "The valence bands are as high at a point near k = (0.73, 0, 0.28), to within 0.01 eV.", "The remaining notes are on the crystal's structure and ground state.", "The magnetic order is undecided, since a rougher run with opposed spins, which are slight within the atomic spheres, ended near or below parallel spins and wasn't followed up.", "The moments vanish in a run with spin–orbit coupling, so the magnetic order that is given may exist only without it."]}, "run_times": {"this_property": ["HSE06 single point with band energies, 2 runs (10 atoms, 45 k-points, spin-polarised): 61 s (bands at 5 k-points) and 74 s (bands at 14 k-points) on 32 vCPUs (AMD EPYC)."]}}